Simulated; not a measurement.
{"formula": "NbFeSb", "space_group": "F-43m", "property": "sound speeds, the Debye temperature, and rough estimates of the thermal conductivity", "method": {"name": "Christoffel's equation for sound, starting from the crystal as relaxed in rev-vdW-DF2", "program": "VASP 6.6.1", "run_in": "rev-vdW-DF2", "by_quantity": ["Debye temperature, longitudinal speed of sound, transverse speed of sound: rev-vdW-DF2, from the elastic constants"], "in_general": "The elastic constants, from strained cells in the ground state's own method, give the speeds and the Debye temperature. Cahill's model gives the conductivity of a glass, and Slack's formula a rough one for the crystal, with no scattering calculated and the anharmonicity guessed from Poisson's ratio. In our test on 51 measured crystals, with r²SCAN's elastic constants, Slack's was typically off by a factor of 2.6, either way. The ground state's own program gives the stresses. Our own scripts fit the elastic constants to them, and apply the published formulas."}, "values": {"longitudinal_sound_speed_of_a_polycrystal_in_km/s": 5.71, "shear_sound_speed_of_a_polycrystal_in_km/s": 3.08, "Debye_mean_of_the_sound_speeds_in_km/s": 3.41, "highest_sound_speed_in_any_direction_in_km/s": 6.1, "lowest_sound_speed_in_any_direction_in_km/s": 2.77, "acoustic_impedance_of_a_polycrystal_in_MRayl": 49.2, "Debye_temperature_from_the_elastic_constants_in_K": 392, "least_lattice_thermal_conductivity_at_300_K_by_Cahill's_model_in_W/(m_K)": 0.87, "lattice_thermal_conductivity_at_300_K_by_Slack's_formula_in_W/(m_K)": 23.2}, "structure": {"cell": {"a": 5.93}, "sites": [["Nb", "4a", 0, 0, 0], ["Fe", "4c", 0.25, 0.25, 0.25], ["Sb", "4b", 0.5, 0.5, 0.5]], "relaxed_in": "rev-vdW-DF2", "starting_structure": "a calculated one from the Materials Project"}, "notes_on_the_results": {"notes": ["Sound, from the elastic constants by VASP's rev-vdW-DF2: in a polycrystal 5.71 km/s lengthwise and 3.08 in shear, from a bulk modulus of 172 GPa, a shear modulus of 81.6 GPa and a density of 8.62 g/cm³. Its acoustic impedance is 49.2 MRayl.", "The three waves' speeds in km/s are 6.10, 2.77 and 2.77 along a. Over all directions they range from 2.77 to 6.10.", "Debye temperature: 392 K, from a mean speed of 3.41 km/s, which is over the single crystal's directions and weights the slowest waves most.", "Cahill's model gives 0.87 W/(m K) at 300 K for the conductivity that its lattice would have as a glass, which is roughly the least that it could have.", "Slack's formula gives 23 W/(m K) at 300 K, for 3 atoms in the primitive cell and a Grüneisen parameter of 1.74, which is only guessed from Poisson's ratio, 0.30. No scattering of phonons was calculated."]}, "run_times": {"this_calculation": ["The learned potential PET-OMat, finite-difference Hessian to precondition DFT's relaxation, 2 runs (3 atoms): 10 s each on 4 vCPUs (AMD EPYC).", "VASP, rev-vdW-DF2 relaxation in a fixed cell for the elastic constants, 2 runs (3 atoms, 1,024 k-points, 3 steps): 2.2 to 2.6 min each on 16 vCPUs (AMD EPYC).", "Together these used 79 vCPU-minutes."]}}